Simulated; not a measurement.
{"formula": "CsEuO2", "space_group": "P6_3/mmc", "property": "magnetic ordering temperature, exchange couplings and magnons", "method": {"name": "r²SCAN+U (U = 5.4 eV on Eu) linear response, with a classical Monte Carlo", "program": "The DFT code and UppASD 6.0.2", "known_error": "Our tests had too few crystals with such spins to give its error."}, "notes": ["These values belong to the calculated collinear order, which may well not be the real one, and another order would have others.", "The spins are turned slightly, with all the electrons free to relax, and the energy is mapped on E = −Σ J e·e over pairs of unit vectors, so a positive J favours parallel spins.", "The response is on a k-mesh of 192 points, with 92 empty bands and a smearing of 0.05 eV.", "The Curie–Weiss temperature is much rougher than an ordering temperature, and can have the wrong sign where couplings compete.", "With the same couplings, quantum spins S would have mean-field and Curie–Weiss temperatures (S + 1)/S times as large as these classical ones.", "The model leaves out the spins' dipolar energy, which matters where they order at a few kelvin.", "With a U the couplings and magnons may still be too strong. Classical spins order too low, which can hide that in the temperature.", "The remaining notes are on the crystal's structure and ground state.", "r²SCAN puts Eu's filled 4f levels too high, which narrows the gap of a compound of divalent Eu or closes it, and its volume can be 5% too small. It also binds trivalent Eu too weakly, by about 0.6 eV for each Eu atom beyond its usual error, in our test against measurement.", "Beside the open 4f shell of trivalent Ce, Eu or Yb, the gap in r²SCAN usually opens at the 4f levels, and was 4 to 8 times too narrow in our tests on five oxides.", "r²SCAN can choose the wrong magnetic order, or give one to a crystal that really has none."], "caution": "Some of these results are doubtful; see the notes after them.", "structure": {"cell": {"a": 3.626, "c": 13.587}, "sites": [["Cs", "2c", "1/3", "2/3", 0.25], ["Eu", "2a", 0, 0, 0], ["O", "4f", "1/3", "2/3", 0.5831]], "relaxed_in": "r²SCAN", "starting_structure": "a calculated one, made by putting other elements into a structure from the Materials Project or the Crystallography Open Database and relaxing it with the learned potential PET-OMat"}, "values": {"curie_temperature_K": null}, "ground_state": {"method": "r²SCAN", "program": "dft", "energy_above_hull_meV_per_atom": 0, "magnetic_order": "ferromagnetic", "kind_of_order_is_decided_in_this_method": false}, "notes_on_the_results": {"notes": ["None of the figures below is given as a value, since its Eu has the moment of the trivalent ion, whose real orbital moment cancels its spin, so that the real crystal may lack the model's spins on Eu.", "In this calculation it is an insulator. Its spins are Eu 5.99 μB, with what they induce around them.", "The chief couplings in meV, each with the first atom's number of such neighbours: Eu–Eu +0.18 (6 at 3.63 Å).", "All of one atom's couplings add up to: Eu +1.11 meV. The model fades them out between 7 and 14 Å, and each sum is of the faded ones, though the chief couplings are given whole.", "In the model this order is stable against every small turn, so no spiral, canting or other order lies lower.", "In a classical Monte Carlo (UppASD) it orders at 2.1 K, against 4.3 K in mean field. In one direction its order has next to no stiffness, since its layers or chains are hardly coupled or since couplings cancel, and a lone layer or chain of such spins never quite orders. So the Monte Carlo's figure is only an estimate: the temperature at which the order spreads across the finite sample that was simulated, or across one of its layers. Whether and where the real crystal orders would depend on its anisotropy and on quantum fluctuations, which are left out. The Curie–Weiss temperature is +4.3 K for these classical spins.", "Magnons, by UppASD's linear spin-wave theory without anisotropy: their band is 0.57 meV wide, and the long waves' energy doesn't go as the square of their wavevector, so no stiffness is given for them.", "In our tests this response put near neighbours' couplings up to about 4 meV too far in favour of the order that it started from. With couplings as weak as these, that can decide whether the order is stable, and raise its temperature and its magnons' energies and speeds.", "The remaining notes are on the crystal's structure and ground state.", "Its Eu has a moment of about 6 μB, which marks it as trivalent, or nearly so. The real trivalent ion has no moment in its ground state, since its orbital moment, which is left out here, cancels its spin. r²SCAN also puts its one empty majority-spin 4f level at or just above the Fermi level, which closes any real gap or makes it far too narrow.", "The magnetic order is undecided, since the lowest states are too close to rank with confidence."]}, "run_times": {"this_property": ["r²SCAN+U single point (8 atoms, 128 k-points, spin-polarised, light settings): 22 s on 4 vCPUs (Intel Xeon).", "r²SCAN+U single point with exchange couplings (8 atoms, 192 k-points, spin-polarised): 1.9 min on 16 vCPUs (Intel Xeon).", "UppASD, classical Heisenberg Monte Carlo temperature scan with the model's ground state and spin waves (2 spins and 130 couplings per cell, supercells of some thousands of spins): 29 s on 16 vCPUs (AMD EPYC).", "Together these used 40 vCPU-minutes."]}}